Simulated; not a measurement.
{"subject": "A step of wet etching: the Si–H bond of Si(GeH₃)F₂–H, attacked in water by HF, with 3 further water molecules", "context": "The cluster is a free molecule that stands for one site of SiGe, with no lattice to hold it. The etchant is met in dilute HF. Clusters and etchants are crossed systematically, so this needn't be a workable etch, and one step's rate isn't a film's etch rate.", "cluster_smiles": "F[Si:1](F)([GeH3])[H:2]", "etchant_smiles": "[FH:3]", "numbered_atoms": "1 is the centre, 2 leaves it, and 3 or an atom like it attacks. Protons on N, O, S and halogens are free to move, so the names are of the starting forms.", "total_charge": 0, "method": {"search": "A learned potential (OrbMol-v2), with a correction for the solvent that we fitted to DFT, searched at random for the complexes, intermediates and saddles, with protons passing directly or by way of the other molecules. It kept only paths on which the named etchant breaks the named bond, though a water may bind the centre too, and which leave the cluster's other bonds whole. So an attack by another of the molecules, on another bond or on a capping group may be faster. Most of that search ran on a quicker network that we taught to copy the potential, which then refined the lowest. All structures are closed shells, so no path by way of radicals, or of the solid's own electrons and holes, was searched.", "structures_and_vibrations": "B3LYP-D4 in PySCF, in a C-PCM continuum of water with SMD's radii (but at least 2 Å for metals), then converged the lowest candidates, followed each saddle downhill to both its ends by relaxations in short steps, and gave the vibrations, by differences of its forces. Its basis is def2-SVP on H to F, and def2-TZVP on heavier atoms without the main groups' f functions, with diffuse functions on N, chalcogens and halogens. Every structure, vibration and energy here is from DFT or beyond. ", "energies": "Final energies are single points by PySCF, in the def2-TZVPD basis with density fitting, in SMD's continuum of water at 25 °C, with SMD18's radii for Br and I and at least 2 Å for each metal. Elements past Kr have def2's scalar-relativistic core potentials, and there is no other relativity, no spin–orbit coupling and no counterpoise correction. The second continuum is C-PCM, with 1.2 times the van der Waals radii (1.32 Å for H, and at least 2.4 Å for metals) and no surface tensions. The values in a vacuum are on the same structures. There most ions with two or more negative charges don't bind their last electrons, which only the basis holds in. CCSD(T) is a composite estimate of its basis limit in a vacuum, with ωB97M-V's solvation energy added: Hartree–Fock in quadruple zeta, MP2's correlation extrapolated from triple and quadruple zeta (both by PySCF), and Psi4's DLPNO-CCSD(T) less its local MP2 in triple zeta, with its normal cut-offs, but for a tight one on pairs and looser ones on triples. The bases are jun-cc-pV(n+d)Z for H, B to F and Al to Cl, cc-pwCVnZ for the d block, and aug-cc-pwCVnZ less its highest diffuse shell for the heavier p block, with core potentials from Cu on. The d block's outer cores and the heavier p block's d shells are correlated, and other cores are frozen. On 14 small reactions of ours, the local approximation was 0.014 eV (0.6% of their mean size) from canonical CCSD(T) on average, and at most 0.04 eV (3%), and bound every complex a little too weakly.", "charges_and_bond_orders": "Charges, Wiberg's bond orders (both in intrinsic atomic orbitals) and frontier levels are ωB97M-V's in SMD. Atoms are numbered by their lines in that point's own structure, and angles are in degrees.", "free_energies": "A free energy adds to each method's energy the zero-point and thermal terms of a rigid rotor and harmonic oscillator, with Grimme's free-rotor entropy for soft modes, at 1 mol/L. Each state is the lowest arrangement that was found for it, with no symmetry number or entropy of conformers, so values are for one bond. Changes of conformer and of hydrogen bonds, the moves of protons away from an intermediate's centre or within the reactants' and products' complexes, and a metal's uptake of water are all taken to be fast.", "barriers_and_rates": "The barrier is the largest rise in free energy along the path, from the separate reactants, their complex, or any intermediate that is reached before that rise's top. B3LYP-D4, with estimated thermal terms, judges which minima off the path are so reached. But where such a minimum seemed deep enough to raise the barrier, and its way in lay within about 30 kJ/mol of that top, ωB97M-V at 25 °C settles it for all methods. Every method's barrier is along the path that is lowest by ωB97M-V, which needn't be its own lowest. Rates are Eyring's, with no tunnelling or recrossing. The continuum is that of pure water at 25 °C at every temperature, which is a rough stand-in for a hot or concentrated bath, and its own entropy is counted in the energy. Bringing molecules together costs a gas's entropy here, so a barrier from the separate reactants probably grows too fast with temperature, by roughly 15 kJ/mol in 100 K, and these rates give no reliable activation energy."}, "known_errors": "These calculations missed their check against measurements, in every method. On 31 measured rates of molecules in water, ωB97M-V's barriers are 13 kJ/mol (17%) off on average, which is over a hundredfold in rate. It orders 49 of 53 clearly different pairs of molecules' rates rightly, but its differences are about as far off as the measured ones are large. Against 19 etch rates of Si, Ge and their compounds, each taken as one site's barrier, it's 27 kJ/mol (30%) off, and orders only 16 of 21 clear pairs rightly, so it doesn't predict selectivities. Its 22 activation energies are 30 kJ/mol (51%) too low on average. No molecule tested an oxidation, fluoride's attack on Si, or any bond of Si or Ge but Si–O, and nothing tested HfO₂, ZrO₂, a low-k film or any III–V compound but AlN. For Si–Si and Si–H bonds, ωB97M-V's barriers are 4 kJ/mol (5%) off on average against five etch rates of silicon, in baths with no oxidant. In our own tests, three new searches in place of the one, with an earlier and less thorough way of following them up, moved 102 barriers by 4 kJ/mol (6%) on average, 13 of them by over 10, and by at most 26. Converging and vibrating the structures again in a triple-zeta basis on every atom moved 21 smaller cases' barriers by 1.2 kJ/mol (1.4%) on average, and by at most 4. The forces leave out the grid's response. Adding it, on a finer grid, moved 34 structures' free energies by 0.3 kJ/mol on average (0.4% of a typical barrier), and by at most 3.", "separate_reactants": {"about": "The zero of every level is the cluster alone at 1 mol/L, and the etchant together with its waters at 1 mol/L, each in the continuum.", "cluster": {"centre": "Si2", "centre's_charge": 1.38, "centre's_neighbours": [{"atoms": "Si2–H5", "group": "H, which leaves", "length_ang": 1.476, "bond_order": 0.88, "charge": -0.18}, {"atoms": "Si2–F1", "group": "F", "length_ang": 1.622, "bond_order": 0.63, "charge": -0.59, "hydrogen_bonds_accepted": 0, "angle_from_the_leaving_atom": 106}, {"atoms": "Si2–F3", "group": "F", "length_ang": 1.622, "bond_order": 0.63, "charge": -0.59, "hydrogen_bonds_accepted": 0, "angle_from_the_leaving_atom": 106}, {"atoms": "Si2–Ge4", "group": "GeH₃", "length_ang": 2.385, "bond_order": 0.95, "charge": 0.19, "angle_from_the_leaving_atom": 119}], "highest_filled_eV": -10.286, "lowest_empty_eV": 1.073}, "etchant_with_its_waters": {"molecules": "HF + 3 H₂O", "highest_filled_eV": -11.694}}, "mechanism": "associative: the centre takes a new group, and the bond breaks afterwards", "lowest_path_found": [{"point": "the reactants' complex", "molecules": "GeSiH₄F₂ + HF + 3 H₂O", "free_energy_at_25_C_kJ_per_mol": {"ωB97M-V": 27.3, "PBE0-D3(BJ)": 29.8, "r²SCAN-D4": 27.2, "LC-ωPBE-D3(BJ)": 29.7, "CCSD(T)": 31.9, "ωB97M-V in C-PCM": 28.3}, "energy_without_thermal_terms_by_ωB97M-V_kJ_per_mol": -22.6, "centre": "Si2", "centre's_charge": 1.35, "centre's_neighbours": [{"atoms": "Si2–H5", "group": "H, which leaves", "length_ang": 1.471, "bond_order": 0.88, "charge": -0.18}, {"atoms": "Si2–F1", "group": "F", "length_ang": 1.624, "bond_order": 0.62, "charge": -0.59, "hydrogen_bonds_accepted": 0, "angle_from_the_leaving_atom": 110}, {"atoms": "Si2–F3", "group": "F", "length_ang": 1.641, "bond_order": 0.59, "charge": -0.6, "hydrogen_bonds_accepted": 0, "angle_from_the_leaving_atom": 103}, {"atoms": "Si2–Ge4", "group": "GeH₃", "length_ang": 2.384, "bond_order": 0.94, "charge": 0.19, "angle_from_the_leaving_atom": 122}]}, {"point": "saddle 1", "what": "Between the two ends of its descents, Si2–F6 forms and H13 moves from F6 to O8.", "unstable_mode_per_cm": "137i", "that_mode_mostly_changes": ["Si2–F6", "O8–H13", "F6–H13"], "free_energy_at_25_C_kJ_per_mol": {"ωB97M-V": 24.9, "PBE0-D3(BJ)": 27.2, "r²SCAN-D4": 23.1, "LC-ωPBE-D3(BJ)": 26.2, "CCSD(T)": 32.9, "ωB97M-V in C-PCM": 31.2}, "energy_without_thermal_terms_by_ωB97M-V_kJ_per_mol": -20.3, "note": "By ωB97M-V, with the thermal terms, it lies under a neighbouring minimum, and so is no barrier from that side.", "centre": "Si2", "centre's_charge": 1.35, "centre's_neighbours": [{"atoms": "Si2–H5", "group": "H, which leaves", "length_ang": 1.469, "bond_order": 0.89, "charge": -0.18}, {"atoms": "Si2–F1", "group": "F", "length_ang": 1.646, "bond_order": 0.58, "charge": -0.61, "hydrogen_bonds_accepted": 0, "angle_from_the_leaving_atom": 102}, {"atoms": "Si2–F3", "group": "F", "length_ang": 1.635, "bond_order": 0.6, "charge": -0.58, "hydrogen_bonds_accepted": 1, "angle_from_the_leaving_atom": 110}, {"atoms": "Si2–Ge4", "group": "GeH₃", "length_ang": 2.382, "bond_order": 0.95, "charge": 0.19, "angle_from_the_leaving_atom": 124}, {"atoms": "Si2–F6", "group": "FH", "length_ang": 2.428, "bond_order": 0.13, "charge": -0.6, "hydrogen_bonds_accepted": 0, "angle_from_the_leaving_atom": 75}], "other_changing_bonds": [{"atoms": "F6–H13", "length_ang": 1.127, "bond_order": 0.42}, {"atoms": "O8–H13", "length_ang": 1.223, "bond_order": 0.41}]}, {"point": "intermediate 1", "what": "an adduct", "molecules": "GeSiH₄F₃⁻ + H₃O⁺ + 2 H₂O", "free_energy_at_25_C_kJ_per_mol": {"ωB97M-V": 13.7, "PBE0-D3(BJ)": 16.7, "r²SCAN-D4": 11.5, "LC-ωPBE-D3(BJ)": 15.6, "CCSD(T)": 23.4, "ωB97M-V in C-PCM": 27.7}, "energy_without_thermal_terms_by_ωB97M-V_kJ_per_mol": -44.4, "centre": "Si2", "centre's_charge": 1.39, "centre's_neighbours": [{"atoms": "Si2–H5", "group": "H, which leaves", "length_ang": 1.479, "bond_order": 0.87, "charge": -0.21}, {"atoms": "Si2–F1", "group": "F", "length_ang": 1.717, "bond_order": 0.48, "charge": -0.66, "hydrogen_bonds_accepted": 0, "angle_from_the_leaving_atom": 92}, {"atoms": "Si2–F3", "group": "F", "length_ang": 1.667, "bond_order": 0.56, "charge": -0.59, "hydrogen_bonds_accepted": 1, "angle_from_the_leaving_atom": 116}, {"atoms": "Si2–Ge4", "group": "GeH₃", "length_ang": 2.398, "bond_order": 0.91, "charge": 0.12, "angle_from_the_leaving_atom": 129}, {"atoms": "Si2–F6", "group": "F", "length_ang": 1.81, "bond_order": 0.4, "charge": -0.62, "hydrogen_bonds_accepted": 1, "angle_from_the_leaving_atom": 87}]}, {"point": "saddle 2", "what": "Between the two ends of its descents, Si2–H5 breaks and H18 moves from O9 to H5.", "unstable_mode_per_cm": "661i", "that_mode_mostly_changes": ["O9–H18", "H5–H18"], "free_energy_at_25_C_kJ_per_mol": {"ωB97M-V": 56.1, "PBE0-D3(BJ)": 50.3, "r²SCAN-D4": 34.3, "LC-ωPBE-D3(BJ)": 60.6, "CCSD(T)": 62.4, "ωB97M-V in C-PCM": 60.6}, "energy_without_thermal_terms_by_ωB97M-V_kJ_per_mol": 13.9, "centre": "Si2", "centre's_charge": 1.58, "centre's_neighbours": [{"atoms": "Si2–H5", "group": "H, which leaves", "length_ang": 1.754, "bond_order": 0.33, "charge": -0.26}, {"atoms": "Si2–F1", "group": "F", "length_ang": 1.637, "bond_order": 0.59, "charge": -0.58, "hydrogen_bonds_accepted": 1, "angle_from_the_leaving_atom": 86}, {"atoms": "Si2–F3", "group": "F", "length_ang": 1.637, "bond_order": 0.59, "charge": -0.58, "hydrogen_bonds_accepted": 1, "angle_from_the_leaving_atom": 86}, {"atoms": "Si2–Ge4", "group": "GeH₃", "length_ang": 2.385, "bond_order": 0.91, "charge": 0.18, "angle_from_the_leaving_atom": 82}, {"atoms": "Si2–F6", "group": "F", "length_ang": 1.663, "bond_order": 0.55, "charge": -0.62, "hydrogen_bonds_accepted": 0, "angle_from_the_leaving_atom": 179}], "other_changing_bonds": [{"atoms": "H5–H18", "length_ang": 0.959, "bond_order": 0.45}, {"atoms": "O9–H18", "length_ang": 1.302, "bond_order": 0.36}]}, {"point": "the products' complex", "molecules": "GeSiH₄OF₃⁻ + H₃O⁺ + H₂ + H₂O", "free_energy_at_25_C_kJ_per_mol": {"ωB97M-V": -72.6, "PBE0-D3(BJ)": -61.5, "r²SCAN-D4": -80.9, "LC-ωPBE-D3(BJ)": -68.1, "CCSD(T)": -63.3, "ωB97M-V in C-PCM": -66.5}, "energy_without_thermal_terms_by_ωB97M-V_kJ_per_mol": -108.0, "centre": "Si2", "centre's_charge": 1.68, "centre's_neighbours": [{"atoms": "Si2–H5", "group": "H₂, which leaves", "length_ang": 4.28, "bond_order": 0, "charge": 0.01}, {"atoms": "Si2–F1", "group": "F", "length_ang": 1.714, "bond_order": 0.49, "charge": -0.65, "hydrogen_bonds_accepted": 0}, {"atoms": "Si2–F3", "group": "F", "length_ang": 1.646, "bond_order": 0.59, "charge": -0.6, "hydrogen_bonds_accepted": 0}, {"atoms": "Si2–Ge4", "group": "GeH₃", "length_ang": 2.392, "bond_order": 0.87, "charge": 0.1}, {"atoms": "Si2–F6", "group": "F", "length_ang": 1.739, "bond_order": 0.45, "charge": -0.63, "hydrogen_bonds_accepted": 1}, {"atoms": "Si2–O7", "group": "OH", "length_ang": 1.698, "bond_order": 0.65, "charge": -0.84, "hydrogen_bonds_accepted": 1}], "imaginary_modes_counted_as_real_per_cm": ["18i"]}], "barrier": {"at_25_C_kJ_per_mol": {"ωB97M-V": 56.1, "PBE0-D3(BJ)": 50.3, "r²SCAN-D4": 34.3, "LC-ωPBE-D3(BJ)": 60.6, "CCSD(T)": 62.4, "ωB97M-V in C-PCM": 60.6}, "range_over_the_methods_kJ_per_mol": 28.1, "that_range_as_percent_of_ωB97M-V's_barrier": 50, "by_ωB97M-V_it_runs": "from the separate reactants to saddle 2", "its_parts_by_ωB97M-V_kJ_per_mol": {"energy_in_a_vacuum": 10.5, "the_continuum": 3.3, "zero_point_energy": -3.8, "thermal_enthalpy": 2.8, "minus_T_times_entropy": 43.3}, "the_same_rise_by_the_structures'_B3LYP-D4_kJ_per_mol": 68.0}, "rates": [{"celsius": 25, "barrier_by_ωB97M-V_kJ_per_mol": 56.1, "log10_of_the_rate_per_second_with_1_mol_per_L_of_etchant": {"ωB97M-V": 3.0, "PBE0-D3(BJ)": 4.0, "r²SCAN-D4": 6.8, "LC-ωPBE-D3(BJ)": 2.2, "CCSD(T)": 1.9, "ωB97M-V in C-PCM": 2.2}, "log10_of_the_dilute_rate_constant_from_the_separate_reactants_by_ωB97M-V_L_per_mol_s": 3.0}, {"celsius": 80, "barrier_by_ωB97M-V_kJ_per_mol": 64.8, "log10_of_the_rate_per_second_with_1_mol_per_L_of_etchant": {"ωB97M-V": 3.3, "PBE0-D3(BJ)": 4.1, "r²SCAN-D4": 6.5, "LC-ωPBE-D3(BJ)": 2.6, "CCSD(T)": 2.3, "ωB97M-V in C-PCM": 2.6}}], "net_reaction": {"about": "That bond's reaction with the neutral reagent, between separate molecules in the continuum with no explicit water, each at 1 mol/L but for water, which is pure. Against eight measured equilibria, ωB97M-V's net reactions are 28 kJ/mol (109%) too favourable for the four in which HF replaces a borate's OH, and 6 (47%) off on average for the rest. Against the NBS tables (Wagman et al., J. Phys. Chem. Ref. Data 11, Suppl. 2, 1982), ωB97M-V in SMD hydrates a lone HF 14 kJ/mol (43%) too weakly, and a water 4 kJ/mol (16%) too strongly, which by itself makes the side with HF too high.", "smiles": "F + F[SiH](F)[GeH3] >> F[Si](F)(F)[GeH3] + [H][H]", "free_energy_at_25_C_kJ_per_mol": {"ωB97M-V": -121.8, "PBE0-D3(BJ)": -112.4, "r²SCAN-D4": -128.9, "LC-ωPBE-D3(BJ)": -115.3, "CCSD(T)": -121.1, "ωB97M-V in C-PCM": -124.8}, "energy_without_thermal_terms_by_ωB97M-V_kJ_per_mol": -118.0}, "other_saddles_or_held_points": {"about": "These are the structures' own B3LYP-D4 energies, with no thermal terms, above the reactants' complex. None is on the paths above.", "list": [{"between": ["an adduct", "an adduct"], "is_a_saddle": true, "energy_kJ_per_mol": 45.5, "changing_bonds_ang": ["Si–F 2.14", "F–H 1.14", "O–H 1.21"]}, {"between": ["the reactants' complex", "an adduct"], "is_a_saddle": true, "energy_kJ_per_mol": 47.2, "changing_bonds_ang": ["Si–F 2.13", "Si–O 2.00", "F–H 1.14", "O–H 1.21"]}, {"between": ["the products' complex", "an adduct"], "is_a_saddle": true, "energy_kJ_per_mol": 58.5, "changing_bonds_ang": ["Si–H 1.65", "H–H 1.00", "O–H 1.23"]}]}, "starts_in_the_search": 9037, "series": ["Si–H, with F or GeH₃ on the centre, in which what changes is the number of GeH₃ groups on the centre", "Si(GeH₃)–H, with H or F on the centre, in which what changes is the number of F groups on the centre", "Si(GeH₃)F₂–H with each etchant"], "structures_ang": {"the separate cluster": ["F -2.198 0.396 0.421", "Si -0.675 0.909 0.205", "F -0.264 1.556 1.635", "Ge 0.748 -0.937 -0.296", "H -0.744 2.029 -0.755", "H 2.191 -0.422 -0.421", "H 0.292 -1.558 -1.626", "H 0.650 -1.973 0.837"], "the reactants' complex": ["F -0.821 -0.230 -1.670", "Si -1.577 1.019 -0.957", "F -2.451 1.593 -2.221", "Ge -0.075 2.771 -0.356", "H -2.618 0.528 -0.041", "F 1.509 -2.970 -0.502", "O -0.317 -0.104 1.043", "O -0.690 -2.703 0.483", "O 2.292 -0.442 0.409", "H -0.288 3.149 1.120", "H -0.321 4.013 -1.235", "H 1.375 2.293 -0.554", "H -0.805 -3.253 1.275", "H 0.666 -0.134 0.901", "H 2.174 -1.318 -0.013", "H 0.583 -2.899 -0.085", "H -0.672 -1.760 0.802", "H -0.455 0.280 1.922", "H 2.493 0.166 -0.320"], "saddle 1": ["F -2.157 1.031 3.028", "Si -1.904 0.669 1.443", "F -1.038 1.987 1.015", "Ge -0.603 -1.326 1.498", "H -3.265 0.752 0.895", "F -1.666 0.224 -0.933", "O 1.535 -2.024 -1.854", "O 0.456 0.428 -1.921", "O 1.627 1.996 -0.098", "H -0.418 -1.795 2.955", "H 0.781 -1.053 0.885", "H -1.300 -2.439 0.698", "H -0.651 0.313 -1.414", "H 2.482 -2.059 -2.062", "H 1.478 -2.305 -0.925", "H 0.976 1.015 -1.302", "H 0.900 -0.466 -1.909", "H 1.940 2.857 -0.417", "H 0.826 2.195 0.419"], "intermediate 1": ["F -1.122 1.206 -3.195", "Si -0.394 -0.023 -2.242", "F 0.983 0.902 -2.078", "Ge -2.016 0.235 -0.494", "H -0.393 -0.976 -3.372", "F 0.440 -1.300 -1.267", "O 1.431 -0.808 1.032", "O 2.038 1.598 0.433", "O -0.388 -0.853 2.840", "H -1.531 1.307 0.513", "H -3.392 0.709 -1.015", "H -2.255 -1.055 0.325", "H 1.022 -1.086 0.154", "H 1.720 0.170 0.885", "H 0.699 -0.835 1.752", "H 1.774 1.562 -0.507", "H 2.990 1.787 0.427", "H -1.260 -0.890 2.411", "H -0.345 -1.650 3.395"], "saddle 2": ["F 1.405 -0.665 0.848", "Si 1.329 0.687 -0.072", "F 0.191 1.726 0.482", "Ge 2.220 0.776 -2.282", "H 0.006 -0.107 -0.907", "F 2.571 1.445 0.732", "O -0.652 -2.483 1.833", "O -2.516 1.295 1.408", "O -1.883 -0.920 0.033", "H 1.220 1.551 -3.162", "H 2.304 -0.671 -2.806", "H 3.608 1.439 -2.364", "H -1.528 -1.563 0.712", "H -0.573 -3.423 1.602", "H 0.230 -2.108 1.664", "H -1.686 1.754 1.189", "H -3.218 1.854 1.039", "H -0.794 -0.448 -0.501", "H -2.231 -0.140 0.551"], "the products' complex": ["F -0.391 -0.198 -2.951", "Si 0.539 0.299 -1.600", "F 1.529 1.161 -2.592", "Ge 1.056 -1.962 -1.010", "H -2.324 -1.506 1.020", "F 1.475 0.857 -0.244", "O -0.779 1.179 -0.991", "O -1.291 1.672 1.428", "O 0.785 0.620 2.355", "H 1.141 -2.160 0.521", "H 2.439 -2.362 -1.579", "H 0.037 -2.987 -1.554", "H 0.645 -0.299 2.634", "H -1.582 1.118 -1.532", "H -0.467 1.244 1.923", "H -1.107 1.514 0.413", "H 1.222 0.566 1.476", "H -1.648 -1.389 0.692", "H -1.280 2.632 1.592"]}, "run_times": ["search by a learned potential (OrbMol-v2) plus a model of solvation, 2 runs (11 to 19 atoms): 238 to 1,410 s each on 16 vCPUs (AMD EPYC).", "convergence of saddles, with the descents to their ends, by B3LYP-D4 in C-PCM water, in PySCF, 4 runs (19 atoms): 316 to 805 s each on 8 vCPUs (AMD EPYC).", "relaxation of the lowest candidates by B3LYP-D4 in C-PCM water, in PySCF, 3 runs (19 atoms): 219 to 418 s each on 8 vCPUs (AMD EPYC).", "vibrations by B3LYP-D4 in C-PCM water, in PySCF, 5 runs (19 atoms): 230 to 507 s each on 16 vCPUs (AMD EPYC, Intel Xeon).", "def2-TZVPD single points in PySCF, in four functionals in SMD water, and in ωB97M-V also in C-PCM and a vacuum, 12 runs (2 to 19 atoms): 5 to 431 s each on 4 vCPUs (AMD EPYC, Intel Xeon).", "search by a learned potential (OrbMol-v2) plus a model of solvation, 4 runs (2 to 8 atoms): 11 to 22 s each on 4 vCPUs (AMD EPYC).", "relaxation of the lowest candidates by B3LYP-D4 in C-PCM water, in PySCF, 5 runs (2 to 11 atoms): 12 to 117 s each on 4 vCPUs (AMD EPYC).", "vibrations by B3LYP-D4 in C-PCM water, in PySCF, 5 runs (2 to 11 atoms): 4 to 113 s each on 4 vCPUs (AMD EPYC)."]}